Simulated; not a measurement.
{"formula": "C7H14O6P2", "space_group": "C2/c", "property": "relaxed structure and formation energy", "method": {"name": "r²SCAN+rVV10", "program": "dft", "known_error": "On molecular and organic crystals with hydrogen in our tests, none with a Hubbard U, it put 14 formation energies 0.1 eV per atom below their measured enthalpies, and made volumes 5% too small, on average. Its competing phases and elements may have used any of our builds. Put on one zero, their energies agreed within 0.13 meV per atom in nine of ten, but about one magnetic run in fifty ended in another state."}, "notes": ["The hull is built from a list of measured and predicted phases of these elements, in the same method. Most of those were relaxed by a learned potential and then loosely by DFT, which in a few left the potential's cell as it was.", "The formation energy leaves out zero-point energy, which matters with so much hydrogen.", "The cohesive energy is relative to free atoms, and not to free molecules.", "An organic compound can lie far above the hull and still keep, since its bonds change only over high barriers.", "The groups are judged by their atoms' distances, and leave out bonds to metals.", "A label such as C1 counts that element's sites, in the structure's order.", "The formation energy is relative to graphite, H₂ molecules, black P (measured enthalpies usually start from red P or else from white P, which lies higher) and O₂ molecules.", "Our list of phases has no other structure of this formula, so none was compared.", "In a crystal of molecules, the gap in r²SCAN+rVV10 was typically 35 to 45% narrower than by G₀W₀ in our tests."], "values": {"formation_energy_eV_per_atom": -0.653, "energy_above_hull_meV_per_atom": 144, "cohesive_energy_eV_per_atom": 4.48, "band_gap_eV": 6.22, "gap_is_direct": true, "least_direct_gap_eV": 6.22, "density_g_per_cm3": 1.62, "volume_Å3_per_atom": 9.04, "magnetic_order": "none", "covalent_groups_of_non_metals_per_formula_unit": {"C7H14O6P2": 1}, "dimensions_of_bonding": 0, "is_polar": false, "nearest_neighbours_Å": {"C–H": 1.09, "C–O": 1.45, "P–O": 1.48, "C–C": 1.53}, "neighbours": {"C1": "4 C at 1.53 Å", "C2 and C3": "2 H at 1.09 Å (109 to 110° apart), 1 O at 1.45 to 1.46 Å and 1 C at 1.53 Å (O–C–C 110°)", "C4": "3 H at 1.09 Å and 1 P at 1.77 Å", "H1, H2, H3, H4, H5, H6 and H7": "1 C at 1.09 Å", "P": "3 O (1 at 1.48, 1 at 1.59 and 1 at 1.60 Å) and 1 C at 1.77 Å", "O1 and O3": "1 C at 1.45 to 1.46 Å and 1 P at 1.59 to 1.60 Å (C–O–P 115 to 117°)", "O2": "1 P at 1.48 Å"}, "lowest_mixture_of_other_formulas": [{"formula": "CH5PO3", "space_group": "P2_1/c", "share_of_atoms": 0.69, "formation_energy_eV_per_atom": -1.091, "structure_is_from": "the Materials Project"}, {"formula": "CH4", "space_group": "I-43m", "share_of_atoms": 0.172, "formation_energy_eV_per_atom": -0.258, "structure_is_from": "the Materials Project"}, {"formula": "C", "share_of_atoms": 0.138}], "energy_above_that_mixture_meV_per_atom": 144}, "structure": {"cell": {"a": 15.922, "b": 5.515, "c": 11.987, "beta": 95.11}, "sites": [["C", "4e", 0, 0.1615, 0.25], ["C", "8f", 0.0271, 0.3165, 0.3528], ["C", "8f", 0.0731, -0.0017, 0.2233], ["C", "8f", 0.205, 0.4568, 0.6042], ["H", "8f", 0.0497, 0.1991, 0.4228], ["H", "8f", 0.0531, 0.123, 0.6539], ["H", "8f", 0.0762, 0.4463, 0.3367], ["H", "8f", 0.0964, 0.1073, 0.7965], ["H", "8f", 0.186, 0.3064, 0.5482], ["H", "8f", 0.2128, 0.3905, 0.6901], ["H", "8f", 0.2355, 0.0317, 0.9191], ["P", "8f", 0.1256, 0.3181, 0.0884], ["O", "8f", 0.0431, 0.4607, 0.1163], ["O", "8f", 0.1172, 0.1869, 0.9804], ["O", "8f", 0.1442, 0.1436, 0.194]], "relaxed_in": "r²SCAN+rVV10", "before_relaxation": {"source": "a measured one from the Crystallography Open Database", "space_group": "C2/c", "cell": {"a": 16.456, "b": 5.576, "c": 11.951, "beta": 94.52}, "sites": [["C", "4e", 0, 0.1653, 0.25], ["C", "8f", 0.023, 0.3186, 0.354], ["C", "8f", 0.0717, 0.0022, 0.227], ["C", "8f", 0.204, 0.4667, 0.6068], ["H", "8f", 0.0409, 0.212, 0.4193], ["H", "8f", 0.0584, 0.115, 0.6635], ["H", "8f", 0.0634, 0.428, 0.3415], ["H", "8f", 0.0918, 0.091, 0.7922], ["H", "8f", 0.1922, 0.344, 0.5541], ["H", "8f", 0.2032, 0.397, 0.6824], ["H", "8f", 0.2459, 0.023, 0.9122], ["P", "8f", 0.1262, 0.3142, 0.0914], ["O", "8f", 0.0466, 0.4594, 0.1169], ["O", "8f", 0.1192, 0.1827, 0.9839], ["O", "8f", 0.1415, 0.1449, 0.1983]]}}, "measured": ["Measured at 100 K: a = 16.456 Å, b = 5.576 Å, c = 11.951 Å and β = 94.52° (Elnagar et al., Acta Crystallographica C, 2000; COD 2011076). The relaxed volume is 4.1% smaller. In the measured cell, the relaxed fractional coordinates put every atom but H within 0.08 Å of its measured place, and every H within 0.25 Å. A measured place of H is often rough, above all where it was found with X-rays, which hardly see H and put it too near the atom that it is bonded to."], "notes_on_the_results": {"notes": ["DFT reaches this structure both by itself and after a learned potential has taken the relaxation's first steps. No distortion of lower symmetry was looked for, except any that an order of spins or orbitals brings, so the crystal may be unstable against one.", "The strongest bonds, judged by their lengths, form separate C₇H₁₄P₂O₆ groups, and the shortest contact between those is H–O at 2.24 Å. Between atoms other than H it is O–O at 3.03 Å.", "No moments survive from a start with parallel spins.", "The band gap is direct, at Γ. The valence bands are as high at a point near k = (0, 0.26, 0.08), to within 0.01 eV. Here k is in the reciprocal axes of the conventional cell."]}, "run_times": {"relaxation_and_ground_state": ["The learned potential PET-MAD, first guess at the structure, which DFT may not use (58 atoms): 18 s on 4 vCPUs (Intel Xeon).", "r²SCAN+rVV10 single point, 2 runs (58 atoms, 16 k-points, spin-polarised): 7 to 19 s each on 16 vCPUs.", "r²SCAN+rVV10 relaxation, 4 runs (58 atoms): from 10 s (12 k-points, 10 steps) to 38 s (16 k-points, 13 steps) on 16 vCPUs, summing to 74 s.", "r²SCAN+rVV10 single point with band energies, 2 runs (58 atoms, 16 k-points): 9 s (bands at 57 k-points) and 16 s (bands at 14 k-points) on 16 vCPUs.", "Together these used 35 vCPU-minutes."]}}